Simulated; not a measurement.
{"stack_from_the_bottom_up": "RuAl(110) | about 5 Å of melt-quenched TiN | RuAl(110)", "subject": "The electrical resistance and the adhesion of a thin melt-quenched film between two conductors, as at the floor of a via in a chip's wiring.", "series": ["Conductors on both sides of about 5 Å of melt-quenched TiN (what changes is the conductor)", "Films of melt-quenched TiN between two crystals of RuAl(110) (what changes is the film's thickness)"], "method": {"structure": "Plane-wave PAW r²SCAN in our DFT code, at 0 K, with a smooth cutoff centred on 510 eV and no spin–orbit coupling. The slab has 154 atoms and 76 Å², with vacuum beyond it and a dipole correction. Its crystals share one plane lattice, at which each bulk was relaxed along the normal. Each lead's outer planes keep that bulk's spacing, and the upper ones move as one block. The rest was relaxed with 12 k-points in the plane and 0.2 eV of Gaussian smearing, without spin.", "search": "The film's atoms were placed at random and heated to 4750 K between frozen leads, at a chosen density, on the learned potential PET-MAD-XS. It was cooled at once or within up to 7 ps (with every mass set to 40 u), and then briefly warmed to 700 K with the leads and its thickness free. Of 45 such quenches, PET-MAD picked the lowest that kept both leads whole and were nowhere much ordered, or else the least ordered. r²SCAN relaxed 3, which can order one further, and its lowest is given. So they're small samples of a very fast quench, chosen against order, and neither the film's lowest form nor a deposited film.", "resistance": "Landauer transmission at zero bias between two semi-infinite perfect crystals, from plane-wave PAW DFT in our DFT code, in r²SCAN, PBEsol and LAK (the meta-GGA of Lebeda, Aschebrock and Kümmel), all on one structure. The junction's potential comes from a slab of 274 atoms, with about 15 Å or more of each crystal, k-points that span 38 Å or more, a Gaussian smearing of 0.1 eV and no search for lower electronic states. Each crystal's potential comes from a bulk run of its own. The plane waves fade out smoothly around 510 eV in r²SCAN, 480 eV in PBEsol and 570 eV in LAK. The conductance per area, G, is averaged over the electrons' energies at 300 K, with the atoms at rest, and is summed over 74 inequivalent k-points in r²SCAN, on a fixed mesh of 12×12. With G₁ and G₂ the perfect crystals' ballistic conductances, the specific resistance is 1/G − (1/G₁ + 1/G₂)/2, a formula that takes the arriving electrons' directions to be randomised. 1 fΩ m² is 10⁻¹⁵ Ω m².", "adhesion": "The stack is parted at the weakest rigid cut that was found, which may run through the film, along one of its faces or just inside a lead. The rigid work of separation leaves each half's atoms as they were. The potentials ranked 69 partings, and r²SCAN their best 2. The relaxed work is the same cut's, and is lowered by any energy that the quenched film frees by rearranging, so that cut or another may relax to much less. The whole film is also parted rigidly from each lead, which strips off any of its light atoms that have bonded to that lead, and can leave one with no neighbour. Each half keeps the stack's plane lattice, and for the relaxed work was shaken and relaxed by r²SCAN, with no search for reconstructions. The energies are single points with 22 k-points and 0.15 eV of smearing, extrapolated to none, each with a search for lower electronic states, which tries other magnetic orders in r²SCAN only. PBEsol and RPBE use r²SCAN's structures, scaled evenly to their own mean volume of the two leads."}, "checks_and_errors": {"resistance": "This method missed its lab check. On sharp joins of 27 pairs of elemental metals, the main method differed from the resistances measured in cold, mostly sputtered multilayers by a factor of 1.8 on average, with 16 too high, and several off by over threefold. A magnet counted by a quarter of the sum of its two spins' resistances. Without the 4 pairs that mix most in those samples the mean factor was 1.6. Where two pairs' measurements differ by over 75%, it ordered them rightly 83% of the time. Through a layer of h-BN it was many orders of magnitude under the one measurement, whose transferred sheet may not have been in clean contact. We found no usable measurement for a conducting liner, a residue or a compound's join. As a second code, SIESTA with TBtrans repeated 88 of our smaller junctions in PBEsol, on the same structures and by the same formula. Of those, 53 had a liner or residue, and 81 were drawn at random. It gave no result on 2 more. It hadn't finished 2 more. Our DFT code's whole resistance differed from SIESTA's by a median 1.9%, and by at most 17%.", "adhesion": "Works of adhesion missed our lab check, on 12 similar pairs, nearly all with Cu. Clean cells at 0 K differed from the measurements, most of which were made hot, by 99% of their size on average (10 too high).", "our_tests_of_these_stacks": "In 12 stacks without a quenched film, longer leads with refined k-points moved the resistance by under 4%, but by 9% through graphene, and in eight denser k-points moved the work by under 1%. The other samples show how much the arrangement matters. No wider repeat or slower quench was tried.", "limits": "Each sample is one small periodic patch, whose atoms are at rest. Semilocal functionals can make an oxide or a nitride conduct too well."}, "layers_in_r²SCAN": {"lower RuAl": {"crystal": "CsCl type", "surface_cells": 6, "principal_strains_in_the_plane_percent": [0.0, 0.0], "strain_along_the_normal_percent": 0.0}, "TiN": {"atoms": {"Ti": 17, "N": 17}, "atoms_per_nm2": 45.0, "range_of_their_heights_A": 4.44}, "upper RuAl": {"crystal": "CsCl type", "surface_cells": 6, "principal_strains_in_the_plane_percent": [0.0, 0.0], "strain_along_the_normal_percent": 0.0, "least_angle_between_its_closest_rows_and_those_of_the_crystal_below_deg": 0}}, "resistance": {"by_method": {"r²SCAN": {"specific_resistance_fOhm_m2": 5.36, "conductance_per_fOhm_m2": 0.1642, "perfect_crystal's_ballistic_conductance_per_fOhm_m2": 1.36, "percent_of_channels_reflected": 87.9, "change_in_the_resistance_on_every_other_k_point_percent": -0.8}, "PBEsol": {"specific_resistance_fOhm_m2": 4.72, "conductance_per_fOhm_m2": 0.1833, "perfect_crystal's_ballistic_conductance_per_fOhm_m2": 1.36, "percent_of_channels_reflected": 86.6, "change_in_the_resistance_on_every_other_k_point_percent": -0.1}, "LAK": {"specific_resistance_fOhm_m2": 5.8, "conductance_per_fOhm_m2": 0.1529, "perfect_crystal's_ballistic_conductance_per_fOhm_m2": 1.36, "percent_of_channels_reflected": 88.7, "change_in_the_resistance_on_every_other_k_point_percent": 0.3}}, "range_across_methods_as_percent_of_their_mean": 20.4, "what_it_adds_to_a_via_of_10_by_10_nm_in_r²SCAN_ohm": 53.6}, "adhesion": {"the weakest cut": {"rigid_work_of_separation_J_m2": {"r²SCAN": 3.66, "PBEsol": 3.92, "RPBE": 3.02}, "relaxed_work_of_separation_J_m2": {"r²SCAN": 2.4, "PBEsol": 2.61, "RPBE": 1.8}, "where": "The cut parts the whole film cleanly from the lower lead.", "work_functions_of_the_relaxed_faces_in_r²SCAN_eV": {"lower half": 4.79, "upper half": 3.8}}, "lower RuAl | TiN": {"rigid_work_of_parting_the_whole_film_from_that_lead_J_m2": {"r²SCAN": 3.66, "PBEsol": 3.92, "RPBE": 3.02}}, "TiN | upper RuAl": {"rigid_work_of_parting_the_whole_film_from_that_lead_J_m2": {"r²SCAN": 4.01, "PBEsol": 4.25, "RPBE": 3.32}}}, "other_samples": [{"r²SCAN_energy_over_the_given_form_J_m2": 0.338, "r²SCAN_specific_resistance_fOhm_m2": 4.94, "r²SCAN_rigid_work_of_separation_J_m2": 4.29, "r²SCAN_relaxed_work_of_separation_J_m2": 1.91, "notes": ["The film is disordered, apart from any layering.", "The cut parts the whole film cleanly from the lower lead.", "As the halves relaxed, 29 of the film's 34 atoms moved by over 0.5 Å, and the furthest went 1.9 Å."]}, {"r²SCAN_energy_over_the_given_form_J_m2": 0.713, "r²SCAN_specific_resistance_fOhm_m2": 4.83, "r²SCAN_rigid_work_of_separation_J_m2": 3.97, "r²SCAN_relaxed_work_of_separation_J_m2": 2.98, "notes": ["The film is disordered, apart from any layering.", "The cut parts the whole film cleanly from the lower lead.", "As the halves relaxed, 7 of the film's 34 atoms moved by over 0.5 Å, and the furthest went 0.9 Å."]}], "with_copper_for_comparison": {"Cu(111) | about 5 Å of melt-quenched TiN | Cu(111)": {"specific_resistance_fOhm_m2": {"r²SCAN": 2.39, "PBEsol": 2.23, "LAK": 2.48}, "rigid_work_of_separation_J_m2": {"r²SCAN": 1.71, "PBEsol": 1.89, "RPBE": 1.11}, "notes": ["The cut parts the whole film cleanly from the upper lead."]}}, "bonds_and_charges_in_r²SCAN": {"TiN": {"its_atoms": {"Ti": {"atoms": 17, "mean_bader_charge_e": 1.74, "mean_hirshfeld_moment_muB": 0.0}, "N": {"atoms": 17, "mean_bader_charge_e": -1.65, "mean_hirshfeld_moment_muB": 0.0}}, "their_neighbours": {"N-N": {"shortest_A": 2.58}, "N-Al": {"shortest_A": 1.91, "within_2.3_A": {"for_each_atom": 0.2, "mean_A": 2.02}}, "N-Ti": {"shortest_A": 1.86, "within_2.59_A": {"for_each_atom": 4.2, "mean_A": 2.09}}, "N-Ru": {"shortest_A": 2.04, "within_2.59_A": {"for_each_atom": 0.5, "mean_A": 2.15}}, "Ti-N": {"shortest_A": 1.86, "within_2.59_A": {"for_each_atom": 4.2, "mean_A": 2.09}}, "Ti-Al": {"shortest_A": 2.67, "within_3.19_A": {"for_each_atom": 1.2, "mean_A": 2.96}}, "Ti-Ti": {"shortest_A": 2.55, "within_3.48_A": {"for_each_atom": 7.2, "mean_A": 3.08}}, "Ti-Ru": {"shortest_A": 2.31, "within_3.48_A": {"for_each_atom": 1.8, "mean_A": 2.84}}}, "the_leads'_atoms_that_it_touches_beyond_that_range": {"Al": {"atoms": 12, "mean_bader_charge_e": 1.93, "mean_hirshfeld_moment_muB": 0.0}, "Ru": {"atoms": 12, "mean_bader_charge_e": -1.78, "mean_hirshfeld_moment_muB": 0.0}}}, "the leads' deeper relaxed planes": {"lower RuAl": {"Al": {"atoms": 12, "mean_bader_charge_e": 2.1, "mean_hirshfeld_moment_muB": 0.0}, "Ru": {"atoms": 12, "mean_bader_charge_e": -2.23, "mean_hirshfeld_moment_muB": -0.01}}, "upper RuAl": {"Ru": {"atoms": 12, "mean_bader_charge_e": -2.25, "mean_hirshfeld_moment_muB": 0.0}, "Al": {"atoms": 12, "mean_bader_charge_e": 2.11, "mean_hirshfeld_moment_muB": 0.0}}}, "net_bader_charge_e_per_nm2": {"lower RuAl": -1.3, "TiN": 2.0, "upper RuAl": -0.7}}, "notes": ["The film is disordered, apart from any layering: in its most ordered slice of 16 heavy atoms, the strongest Bragg peak off the normal has 0.79 of a lattice's amplitude, against 0.61 for random places.", "Of its 17 N atoms, the lower lead bonds to 3 and the upper to 3. So its formula is only what was put in, and its own metal has less N to itself than in bulk TiN.", "As the halves relaxed, 7 of the film's 34 atoms moved by over 0.5 Å, and the furthest went 1.5 Å.", "r²SCAN found moments of up to 0.4 μB in the stack, 0.4 μB in the lower half, 0.7 μB in the upper half, 0.8 μB in the rigid lower half and 0.8 μB in the rigid upper half, counting the slab's far faces.", "RPBE found moments of up to 0.3 μB in the upper half and 0.6 μB in the rigid upper half, counting the slab's far faces.", "PBEsol found moments of up to 0.5 μB in the rigid upper half, counting the slab's far faces."], "structure": {"about": "The relaxed slab. Its first 24 atoms and its next 24 are perfect crystal, which the lower and the upper lead continue.", "cell_A": [[8.9491, 0.0, 0.0], [2.983, 8.4373, 0.0], [0.0, 0.0, 38.0]], "atoms_A": [["Al", 4.475, 2.109, 8.609], ["Al", 4.475, 6.328, 8.609], ["Al", 1.492, 2.109, 8.609], ["Al", 10.441, 6.328, 8.609], ["Al", 7.458, 2.109, 8.609], ["Al", 7.458, 6.328, 8.609], ["Ru", 2.983, 0.0, 8.609], ["Ru", 2.983, 4.219, 8.609], ["Ru", 0.0, 0.0, 8.609], ["Ru", 8.949, 4.219, 8.609], ["Ru", 5.966, 0.0, 8.609], ["Ru", 5.966, 4.219, 8.609], ["Al", 4.475, 0.0, 6.5], ["Al", 4.475, 4.219, 6.5], ["Al", 1.492, 0.0, 6.5], ["Al", 1.492, 4.219, 6.5], ["Al", 7.458, 0.0, 6.5], ["Al", 7.458, 4.219, 6.5], ["Ru", 5.966, 6.328, 6.5], ["Ru", 2.983, 2.109, 6.5], ["Ru", 2.983, 6.328, 6.5], ["Ru", 8.949, 2.109, 6.5], ["Ru", 8.949, 6.328, 6.5], ["Ru", 5.966, 2.109, 6.5], ["Ru", 8.556, 0.183, 28.559], ["Ru", 8.556, 4.401, 28.559], ["Ru", 5.573, 0.183, 28.559], ["Ru", 5.573, 4.401, 28.559], ["Ru", 2.59, 0.183, 28.559], ["Ru", 2.59, 4.401, 28.559], ["Al", 1.099, 2.292, 28.559], ["Al", 10.048, 6.511, 28.559], ["Al", 7.065, 2.292, 28.559], ["Al", 7.065, 6.511, 28.559], ["Al", 4.082, 2.292, 28.559], ["Al", 4.082, 6.511, 28.559], ["Ru", 8.556, 2.292, 30.669], ["Ru", 8.556, 6.511, 30.669], ["Ru", 5.573, 2.292, 30.669], ["Ru", 5.573, 6.511, 30.669], ["Ru", 2.59, 2.292, 30.669], ["Ru", 2.59, 6.511, 30.669], ["Al", 10.048, 4.401, 30.669], ["Al", 7.065, 0.183, 30.669], ["Al", 7.065, 4.401, 30.669], ["Al", 4.082, 0.183, 30.669], ["Al", 4.082, 4.401, 30.669], ["Al", 1.099, 0.183, 30.669], ["Al", 4.486, 8.4, 14.712], ["Al", 10.401, 4.168, 14.891], ["Al", 7.379, -0.004, 14.859], ["Al", 7.491, 4.156, 14.938], ["Al", 7.421, 8.423, 14.861], ["Al", 4.51, 4.305, 14.75], ["Ru", 2.927, 6.283, 15.086], ["Ru", 8.997, 2.03, 15.234], ["Ru", 8.876, 6.292, 14.959], ["Ru", 5.909, 2.133, 15.199], ["Ru", 5.984, 6.264, 15.077], ["Ru", 3.143, 2.22, 14.871], ["Al", 4.475, 6.329, 12.827], ["Al", 1.462, 2.104, 12.853], ["Al", 10.432, 6.319, 12.836], ["Al", 7.465, 2.094, 12.915], ["Al", 7.428, 6.337, 12.791], ["Al", 4.54, 2.134, 12.758], ["Ru", 2.96, 4.249, 12.788], ["Ru", 11.908, 8.414, 12.811], ["Ru", 8.929, 4.182, 12.86], ["Ru", 5.967, 0.014, 12.831], ["Ru", 5.998, 4.22, 12.794], ["Ru", 3.001, 0.037, 12.811], ["Al", 4.473, 4.221, 10.701], ["Al", 1.494, 0.004, 10.704], ["Al", 10.423, 4.216, 10.707], ["Al", 7.444, -0.004, 10.698], ["Al", 7.474, 4.225, 10.698], ["Al", 4.484, 0.004, 10.698], ["Ru", 2.977, 2.12, 10.708], ["Ru", 2.982, 6.331, 10.703], ["Ru", 8.94, 2.099, 10.733], ["Ru", 8.952, 6.327, 10.726], ["Ru", 5.989, 2.118, 10.703], ["Ru", 5.959, 6.335, 10.704], ["Ru", 2.579, 2.282, 22.103], ["Ru", 2.52, 6.54, 22.037], ["Ru", 8.632, 2.214, 22.122], ["Ru", 8.503, 6.494, 22.152], ["Ru", 5.559, 2.327, 22.184], ["Ru", 5.645, 6.413, 21.969], ["Al", 4.04, 4.452, 22.334], ["Al", 1.146, 0.078, 22.342], ["Al", 10.014, 4.476, 22.413], ["Al", 7.062, 0.216, 22.389], ["Al", 7.112, 4.305, 22.38], ["Al", 4.056, 0.231, 22.279], ["Ru", 2.586, 4.425, 24.364], ["Ru", 8.573, 0.171, 24.352], ["Ru", 8.564, 4.405, 24.392], ["Ru", 5.543, 0.182, 24.345], ["Ru", 5.569, 4.406, 24.336], ["Ru", 2.611, 0.18, 24.336], ["Al", 4.098, 6.504, 24.299], ["Al", 1.117, 2.289, 24.361], ["Al", 10.039, 6.534, 24.346], ["Al", 7.078, 2.279, 24.353], ["Al", 7.057, 6.497, 24.338], ["Al", 4.061, 2.311, 24.345], ["Ru", 2.592, 6.513, 26.455], ["Ru", 8.563, 2.29, 26.461], ["Ru", 8.553, 6.514, 26.461], ["Ru", 5.569, 2.288, 26.453], ["Ru", 5.573, 6.512, 26.442], ["Ru", 2.59, 2.293, 26.461], ["Al", 1.105, 0.176, 26.467], ["Al", 10.055, 4.403, 26.481], ["Al", 7.064, 0.183, 26.455], ["Al", 7.049, 4.395, 26.471], ["Al", 4.078, 0.182, 26.47], ["Al", 4.09, 4.403, 26.463], ["Ti", 7.644, 6.838, 17.241], ["Ti", 5.942, 4.431, 17.247], ["Ti", 7.1, 5.438, 19.752], ["N", 1.494, 3.992, 17.614], ["Ti", 10.074, 6.074, 17.07], ["Ti", 3.322, 4.538, 17.317], ["N", 7.231, 7.325, 20.789], ["N", 10.979, 6.706, 20.017], ["N", 3.598, 4.549, 19.284], ["Ti", 9.216, 7.451, 19.734], ["Ti", 5.437, 1.119, 17.494], ["Ti", 8.518, 3.402, 17.59], ["N", 3.742, 0.181, 17.327], ["N", 9.514, 7.936, 17.7], ["Ti", 4.085, 2.757, 19.981], ["Ti", 2.358, 1.888, 17.016], ["N", 6.0, 6.187, 18.387], ["Ti", 1.05, 1.541, 19.877], ["N", 8.779, 5.652, 18.709], ["N", 5.383, 1.165, 19.567], ["Ti", 10.506, 4.78, 19.666], ["Ti", 8.549, 0.04, 17.704], ["N", 4.31, 8.138, 19.049], ["Ti", 4.924, 7.309, 17.114], ["N", 8.476, 1.756, 18.71], ["N", 10.022, 3.294, 20.909], ["Ti", 6.332, 8.413, 19.378], ["N", 4.527, 3.042, 16.583], ["N", 1.02, 0.604, 16.464], ["N", 3.058, 6.514, 17.206], ["Ti", 3.992, 6.382, 19.888], ["N", 6.771, 3.687, 18.848], ["Ti", 7.036, 2.202, 19.993], ["N", 2.74, 1.914, 19.004]]}, "run_times": ["r²SCAN relaxation of a bulk crystal, in our DFT code (2 atoms): 8 s on 16 vCPUs (AMD EPYC).", "r²SCAN relaxation of the bulk crystals on their common plane lattice, in our DFT code (2 atoms): 16 s on 16 vCPUs (AMD EPYC).", "melting and quenching of the film with the learned potentials PET-MAD-XS and PET-MAD (154 atoms): 1,058 s on 16 vCPUs (AMD EPYC).", "r²SCAN relaxation of the stack, in our DFT code, 3 runs (154 atoms): 273 to 800 s each on 32 vCPUs (AMD EPYC, Intel Xeon).", "r²SCAN single point, in our DFT code, 5 runs (94 to 154 atoms): 108 to 206 s each on one H100.", "search for the weakest rigid cut with the learned potentials PET-MAD-XS and PET-MAD, 3 runs (154 atoms): 119 to 131 s each on 16 vCPUs (AMD EPYC, Intel Xeon).", "r²SCAN single point, in our DFT code, 23 runs (48 to 106 atoms): 1,286 to 10,086 s each on 16 vCPUs (AMD EPYC, Intel Xeon).", "r²SCAN relaxation of one of the parted halves, in our DFT code, 9 runs (60 to 94 atoms): 70 to 5,985 s each on 16 vCPUs (AMD EPYC, Intel Xeon).", "PBEsol relaxation of a bulk crystal, in our DFT code (2 atoms): 12 s on 16 vCPUs (AMD EPYC).", "PBEsol single point, in our DFT code, 3 runs (60 atoms): 221 to 537 s each on 16 vCPUs (AMD EPYC, Intel Xeon).", "RPBE relaxation of a bulk crystal, in our DFT code (2 atoms): 10 s on 16 vCPUs (AMD EPYC).", "RPBE single point, in our DFT code, 3 runs (60 atoms): 209 to 624 s each on 16 vCPUs (AMD EPYC, Intel Xeon).", "r²SCAN relaxation of one of the parted halves, in our DFT code, 2 runs (94 atoms): 31 to 36 s each on one H100.", "PBEsol single point, in our DFT code, 4 runs (94 to 154 atoms): 25 to 33 s each on one H100.", "RPBE single point, in our DFT code, 4 runs (94 to 154 atoms): 29 to 59 s each on one H100.", "r²SCAN transmission in our DFT code, 3 runs (274 atoms): 113 to 130 s each on one H100.", "PBEsol transmission in our DFT code (274 atoms): 103 s on one H100.", "LAK transmission in our DFT code (274 atoms): 139 s on one H100."]}